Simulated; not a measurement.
{"formula": "KLi2BO3", "space_group": "Pnma", "property": "spin–orbit splittings at the band edges", "method": {"name": "r²SCAN with spin–orbit coupling", "program": "dft", "known_error": "In our tests on 11 semiconductors with no atom heavier than tellurium, r²SCAN's split-off energies were typically 5% under the measured ones (in Carrier and Wei, arXiv:cond-mat/0403409), while its gaps are usually too narrow, and its spin splittings have had only one test against measurement (Sakano et al., arXiv:1205.3005)."}, "notes": ["The bands, and so the gap, were made self-consistent with spin–orbit coupling, with no atom moved.", "The crystal has an inversion, which with time reversal keeps every level twofold, so no band's spins are split.", "Coordinates of k are in the reciprocal axes of the conventional cell.", "The remaining notes are on the crystal's structure and ground state.", "The gap in r²SCAN is typically 20 to 30% too narrow, by our tests."], "values": {"r²SCAN_gap_without_the_coupling_eV": 4.91, "r²SCAN_gap_with_the_coupling_eV": 4.91, "valence_top_at": "near k = (0.33, 0, 0)", "conduction_bottom_at": "Γ", "valence_spin_splitting_meV": 0, "valence_spin_splitting_coefficient_α_eV_Å": 0, "conduction_spin_splitting_meV": 0, "conduction_spin_splitting_coefficient_α_eV_Å": 0}, "structure": {"cell": {"a": 7.924, "b": 6.382, "c": 6.433}, "sites": [["K", "4c", 0.0061, 0.25, 0.1042], ["Li", "8d", 0.1402, 0.0398, 0.5344], ["B", "4c", 0.3454, 0.25, 0.8292], ["O", "4c", 0.4621, 0.25, 0.9924], ["O", "8d", 0.2111, 0.5597, 0.2571]], "relaxed_in": "r²SCAN", "starting_structure": "a measured one from the Crystallography Open Database"}, "ground_state": {"method": "r²SCAN", "program": "dft", "energy_above_hull_meV_per_atom": 0, "magnetic_order": "none"}, "notes_on_the_results": {"notes": ["Without the coupling, neither edge is a threefold level that lies clear of the other bands, so no split-off energy is given."]}, "run_times": {"this_property": ["r²SCAN+SOC single point with band energies (28 atoms, 36 k-points, with a search for the band edges over many further k-points): 15 s on 16 vCPUs (AMD EPYC)."]}}